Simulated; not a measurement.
{"formula": "ScTiSnC", "space_group": "P-3m1", "property": "orbital make-up of the electronic states", "method": {"name": "r²SCAN, with Löwdin's projections of the states", "program": "our DFT code", "known_error": "In our tests on 61 crystals, our DFT code and VASP agreed within 0.05 eV on a centre and 1 point on a share nine times in ten, but another choice of orbitals often changes a share by 10 to 60% of itself, and typically moves a centre by 0.1 eV, or by 0.3 for an early metal's d and 0.7 for a metal's p."}, "notes": ["Our DFT code projects the states on free atoms' orbitals, made orthogonal by Löwdin's method, and our own script averages over energy, so counts and shares are approximate.", "A shell's centre is the mean energy of the middle 80% of its filled states, over all its element's atoms, and its marks are the means around their 10% and 90% points. Its count includes its share of the bonds, so a formally empty shell has one too.", "Energies are from the Fermi level, and states are counted down to −17 eV. A shell may have gaps between its marks, so its centre is a mean and needn't be a level. Weight in a distant band can pull a mark far out, and the centre too.", "Densities of states are of both spins, and are converged to about 5%, except beside narrow peaks and in dips. Those at the Fermi level are averaged over about 0.1 eV, so beside a steep edge they take in its tail.", "The rest of the states lies in shells that aren't named, such as most elements' outer s, or in no orbital, as between the atoms. Most metals' empty p shells aren't projected on, so their neighbours' counts and shares take in part of that weight.", "The d shell of Sc is wide enough to take in part of the neighbours' states, so its weight in the filled states and at the Fermi level can be too high.", "These states are calculated without spin–orbit coupling, which would split Sn 5p."], "values": {"filled_shells": {"Sc 3d": {"electrons_per_atom": 1.8, "centre_eV": -2.39, "lower_mark_eV": null, "upper_mark_eV": -0.7}, "Ti 3d": {"electrons_per_atom": 2.8, "centre_eV": -2.47, "lower_mark_eV": null, "upper_mark_eV": -0.5}, "Sn 5s": {"electrons_per_atom": 1.5, "centre_eV": -7.44, "lower_mark_eV": -10.1, "upper_mark_eV": -3.2}, "Sn 5p": {"electrons_per_atom": 2.9, "centre_eV": -3.0, "lower_mark_eV": null, "upper_mark_eV": -1.2}, "C 2p": {"electrons_per_atom": 3.4, "centre_eV": -2.91, "lower_mark_eV": -4.6, "upper_mark_eV": -1.5}}, "states_at_the_fermi_level_per_eV_per_atom": 0.53, "mean_states_per_eV_per_atom_in_ranges_from_the_fermi_level": {"−1.5 to 0 eV": 0.38, "−0.3 to 0 eV": 0.35, "0 to 0.3 eV": 0.57, "0 to 1.5 eV": 0.56}, "shares_at_the_fermi_level_percent": {"Sc 3d": 41, "Ti 3d": 40, "Sn 5p": 12, "C 2p": 2, "Sn 5s": 1, "the rest": 4}, "states_at_the_fermi_level_per_eV_per_atom_of_its_element": {"Sc 3d": 0.87, "Ti 3d": 0.84, "Sn 5s": 0.029, "Sn 5p": 0.25, "C 2p": 0.036}}, "structure": {"cell": {"a": 3.267, "c": 14.265}, "sites": [["Sc", "2d", "1/3", "2/3", 0.0857], ["Ti", "2d", "1/3", "2/3", 0.424], ["Sn", "2d", "1/3", "2/3", 0.7372], ["C", "1a", 0, 0, 0], ["C", "1b", 0, 0, 0.5]], "relaxed_in": "r²SCAN", "starting_structure": "a calculated one from the Open Quantum Materials Database"}, "ground_state": {"method": "r²SCAN", "program": "our DFT code", "energy_above_hull_meV_per_atom": 72, "magnetic_order": "none"}, "notes_on_the_results": {"notes": ["Part of Sc 3d lies far down, among the s bands, which pull its lower mark down to −7.5 eV, so that isn't given as a value.", "Part of Ti 3d lies far down, among the s bands, which pull its lower mark down to −6.4 eV, so that isn't given as a value.", "Part of Sn 5p lies far down, among the s bands, which pull its lower mark down to −7.4 eV, so that isn't given as a value.", "Within 1.5 eV of the Fermi level the density of states, per eV and atom and averaged over about 0.1 eV, is highest (1.03) at −1.45 eV. It stays above half of that from −2.28 to −1.23 eV, which reaches beyond those 1.5 eV. Within 1.5 eV of the Fermi level it is lowest (0.19) at −0.50 eV."]}, "run_times": {"this_property": ["Our DFT code, r²SCAN single point with density of states (8 atoms, 507 k-points, 2,645-point k-mesh for the density of states): 16 s on 16 vCPUs (Intel Xeon)."]}}